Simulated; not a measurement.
{"series": "Crystals in P6/mmm with 2+3 Au and 1 X in the primitive cell: Hall coefficients", "what_changes": "the element X, and at times its site or the structure's type", "about": "These values are gathered from the members' own records, and the series may have further members that aren't given here. A pair of members is compared in the methods that have both. The methods disagree on it if two put it in opposite orders, each by more than any stated margin, and it's otherwise too close to tell if one is within that margin. Signs are counted likewise. A percentage is null where the mean size is within the margin. Agreement between methods doesn't show that they're right.", "quantities": [{"quantity": "the mean weak-field Hall coefficient at 295 K, for equal mean free paths, in 1e-10 m³/C", "methods_and_checks": ["Plane-wave PAW DFT, on perfect crystals at zero pressure, some of which may really be disordered, or stable only at another pressure or temperature. The main method is r²SCAN. Every method takes the main one's 0 K lattice. The transport is semiclassical, and the scattering isn't calculated: all states are assumed to have equal paths. The mean is a third of the Hall tensor's trace, and is negative for electrons. Our Hall coefficients missed their lab check, which was fixed beforehand for equal paths. In 15 nonmagnetic compounds at room temperature, two of them silicides and none an aluminide, the main method's differed from the measured ones by a median 59%, with one sign wrong, and 5 of 14 elements' signs were wrong too. For equal times the compounds' differed by 57%, with no sign wrong. With the phonons' own scattering they differed by 39%, with no sign wrong, in the 14 that gave a value. Most of the measurements are of films or were read off figures, and three doubtful ones were left out. Other studies of three of our worst misses, which we looked for only afterwards, differ from those used by up to tenfold and lie nearer to ours, so these figures may overstate our errors up to twofold."], "members": [{"member": "KAu5 (P6/mmm)", "r²SCAN": -2.96, "PBEsol": -2.73, "LAK": -2.72, "HSE06": -2.98, "r²SCAN with spin–orbit coupling": -2.32}, {"member": "RbAu5 (P6/mmm)", "note": "For a field along at least one axis, the Hall coefficient's sign depends on the scattering.", "r²SCAN": -1.71, "PBEsol": -1.79, "LAK": -1.0, "HSE06": -1.97, "r²SCAN with spin–orbit coupling": -1.14}, {"member": "SrAu5 (P6/mmm)", "r²SCAN": -3.0, "PBEsol": -3.32, "LAK": -2.6, "HSE06": -3.07, "r²SCAN with spin–orbit coupling": -3.23}, {"member": "BaAu5 (P6/mmm)", "note": "For a field along at least one axis, the Hall coefficient's sign depends on the scattering. In r²SCAN its ρλ differs 2-fold between directions, so a polycrystal's Hall coefficient can lie far from this mean.", "r²SCAN": -1.48, "PBEsol": -1.24, "LAK": -1.97, "HSE06": -1.69, "r²SCAN with spin–orbit coupling": -2.12}], "agreement": {"margin": 0.05, "all methods": {"on_each_member's_sign": {"agree": 4, "disagree": 0}, "on_each_pair's_order": {"agree": 4, "disagree": 2}}, "PBEsol against r²SCAN": {"on_each_member's_sign": {"agree": 4, "disagree": 0}, "on_each_pair's_order": {"agree": 5, "disagree": 0, "too_close_to_tell": 1}, "mean_difference": 0.0175, "mean_absolute_difference_as_percent_of_the_mean_size": 9.5, "mean_absolute_difference_in_changes_between_members_as_percent_of_their_mean_size": 34.3}, "LAK against r²SCAN": {"on_each_member's_sign": {"agree": 4, "disagree": 0}, "on_each_pair's_order": {"agree": 4, "disagree": 1, "too_close_to_tell": 1}, "mean_difference": 0.215, "mean_absolute_difference_as_percent_of_the_mean_size": 20.1, "mean_absolute_difference_in_changes_between_members_as_percent_of_their_mean_size": 64.7}, "HSE06 against r²SCAN": {"on_each_member's_sign": {"agree": 4, "disagree": 0}, "on_each_pair's_order": {"agree": 5, "disagree": 0, "too_close_to_tell": 1}, "mean_difference": -0.14, "mean_absolute_difference_as_percent_of_the_mean_size": 6.1, "mean_absolute_difference_in_changes_between_members_as_percent_of_their_mean_size": 14.8}, "r²SCAN with spin–orbit coupling against r²SCAN": {"on_each_member's_sign": {"agree": 4, "disagree": 0}, "on_each_pair's_order": {"agree": 4, "disagree": 1, "too_close_to_tell": 1}, "mean_difference": 0.085, "mean_absolute_difference_as_percent_of_the_mean_size": 22.7, "mean_absolute_difference_in_changes_between_members_as_percent_of_their_mean_size": 79.9}}}, {"quantity": "the mean weak-field Hall coefficient at 295 K, for equal relaxation times, in 1e-10 m³/C", "methods_and_checks": ["Plane-wave PAW DFT, on perfect crystals at zero pressure, some of which may really be disordered, or stable only at another pressure or temperature. The main method is r²SCAN. Every method takes the main one's 0 K lattice. The transport is semiclassical, and the scattering isn't calculated: all states are assumed to have equal times. The mean is a third of the Hall tensor's trace, and is negative for electrons. Our Hall coefficients missed their lab check, which was fixed beforehand for equal paths. In 15 nonmagnetic compounds at room temperature, two of them silicides and none an aluminide, the main method's differed from the measured ones by a median 59%, with one sign wrong, and 5 of 14 elements' signs were wrong too. For equal times the compounds' differed by 57%, with no sign wrong. With the phonons' own scattering they differed by 39%, with no sign wrong, in the 14 that gave a value. Most of the measurements are of films or were read off figures, and three doubtful ones were left out. Other studies of three of our worst misses, which we looked for only afterwards, differ from those used by up to tenfold and lie nearer to ours, so these figures may overstate our errors up to twofold."], "members": [{"member": "KAu5 (P6/mmm)", "r²SCAN": -1.54, "PBEsol": -1.21, "LAK": -1.68, "HSE06": -1.63, "r²SCAN with spin–orbit coupling": -0.774}, {"member": "RbAu5 (P6/mmm)", "note": "For a field along at least one axis, the Hall coefficient's sign depends on the scattering.", "r²SCAN": -0.337, "PBEsol": -0.039, "LAK": -0.417, "HSE06": -0.532, "r²SCAN with spin–orbit coupling": 0.398}, {"member": "SrAu5 (P6/mmm)", "r²SCAN": -0.844, "PBEsol": -1.07, "LAK": -0.578, "HSE06": -1.03, "r²SCAN with spin–orbit coupling": -1.47}, {"member": "BaAu5 (P6/mmm)", "note": "For a field along at least one axis, the Hall coefficient's sign depends on the scattering. In r²SCAN its ρλ differs 2-fold between directions, so a polycrystal's Hall coefficient can lie far from this mean.", "r²SCAN": -0.814, "PBEsol": -0.217, "LAK": -1.65, "HSE06": -0.767, "r²SCAN with spin–orbit coupling": -1.52}], "agreement": {"margin": 0.05, "all methods": {"on_each_member's_sign": {"agree": 3, "disagree": 1}, "on_each_pair's_order": {"agree": 3, "disagree": 3}}, "PBEsol against r²SCAN": {"on_each_member's_sign": {"agree": 3, "disagree": 0, "too_close_to_tell": 1}, "on_each_pair's_order": {"agree": 5, "disagree": 0, "too_close_to_tell": 1}, "mean_difference": 0.25, "mean_absolute_difference_as_percent_of_the_mean_size": 41.0, "mean_absolute_difference_in_changes_between_members_as_percent_of_their_mean_size": 68.7}, "LAK against r²SCAN": {"on_each_member's_sign": {"agree": 4, "disagree": 0}, "on_each_pair's_order": {"agree": 4, "disagree": 0, "too_close_to_tell": 2}, "mean_difference": -0.197, "mean_absolute_difference_as_percent_of_the_mean_size": 37.4, "mean_absolute_difference_in_changes_between_members_as_percent_of_their_mean_size": 92.5}, "HSE06 against r²SCAN": {"on_each_member's_sign": {"agree": 4, "disagree": 0}, "on_each_pair's_order": {"agree": 5, "disagree": 0, "too_close_to_tell": 1}, "mean_difference": -0.106, "mean_absolute_difference_as_percent_of_the_mean_size": 14.7, "mean_absolute_difference_in_changes_between_members_as_percent_of_their_mean_size": 22.6}, "r²SCAN with spin–orbit coupling against r²SCAN": {"on_each_member's_sign": {"agree": 3, "disagree": 1}, "on_each_pair's_order": {"agree": 3, "disagree": 2, "too_close_to_tell": 1}, "mean_difference": 0.0423, "mean_absolute_difference_as_percent_of_the_mean_size": 80.1, "mean_absolute_difference_in_changes_between_members_as_percent_of_their_mean_size": 158.8}}}, {"quantity": "the transverse magnetoresistance at 295 K, in 10 T and for a path of 10 nm, in %", "methods_and_checks": ["Plane-wave PAW DFT, on perfect crystals at zero pressure, some of which may really be disordered, or stable only at another pressure or temperature. The main method is r²SCAN. Every method takes the main one's 0 K lattice. The transport is semiclassical, and the scattering isn't calculated: all states are assumed to have equal paths. It's a mean over three axes at right angles, and has no lab check."], "members": [{"member": "KAu5 (P6/mmm)", "r²SCAN": 2.2, "PBEsol": 2.2, "LAK": 2.3, "HSE06": 2.2, "r²SCAN with spin–orbit coupling": 1.9}, {"member": "RbAu5 (P6/mmm)", "r²SCAN": 2.5, "PBEsol": 2.3, "LAK": 2.8, "HSE06": 2.3, "r²SCAN with spin–orbit coupling": 2.1}, {"member": "SrAu5 (P6/mmm)", "r²SCAN": 3.5, "PBEsol": 3.1, "LAK": 3.8, "HSE06": 3.4, "r²SCAN with spin–orbit coupling": 2.9}, {"member": "BaAu5 (P6/mmm)", "r²SCAN": 3.3, "PBEsol": 3.4, "LAK": 3.2, "HSE06": 3.3, "r²SCAN with spin–orbit coupling": 3.0}], "agreement": {"margin": 0.01, "all methods": {"on_each_member's_sign": {"agree": 4, "disagree": 0}, "on_each_pair's_order": {"agree": 5, "disagree": 1}}, "PBEsol against r²SCAN": {"on_each_member's_sign": {"agree": 4, "disagree": 0}, "on_each_pair's_order": {"agree": 5, "disagree": 1}, "mean_difference": -0.125, "mean_absolute_difference_as_percent_of_the_mean_size": 6.1, "mean_absolute_difference_in_changes_between_members_as_percent_of_their_mean_size": 36.2}, "LAK against r²SCAN": {"on_each_member's_sign": {"agree": 4, "disagree": 0}, "on_each_pair's_order": {"agree": 6, "disagree": 0}, "mean_difference": 0.15, "mean_absolute_difference_as_percent_of_the_mean_size": 7.0, "mean_absolute_difference_in_changes_between_members_as_percent_of_their_mean_size": 29.8}, "HSE06 against r²SCAN": {"on_each_member's_sign": {"agree": 4, "disagree": 0}, "on_each_pair's_order": {"agree": 6, "disagree": 0}, "mean_difference": -0.075, "mean_absolute_difference_as_percent_of_the_mean_size": 2.6, "mean_absolute_difference_in_changes_between_members_as_percent_of_their_mean_size": 14.9}, "r²SCAN with spin–orbit coupling against r²SCAN": {"on_each_member's_sign": {"agree": 4, "disagree": 0}, "on_each_pair's_order": {"agree": 5, "disagree": 1}, "mean_difference": -0.4, "mean_absolute_difference_as_percent_of_the_mean_size": 13.9, "mean_absolute_difference_in_changes_between_members_as_percent_of_their_mean_size": 21.3}}}]}